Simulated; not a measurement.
{"formula": "CoB", "space_group": "Cmcm", "property": "electric field gradients and quadrupole couplings", "method": {"name": "r²SCAN", "program": "dft", "known_error": "In our tests on 74 crystals, none a known magnet or with a U, 83 quadrupole couplings lay typically 10% from the measured ones, but small ones can be far off, and in four salts with nearly degenerate d orbitals Fe's Mössbauer splittings were mostly 1.6 to 3 times too large."}, "notes": ["The gradients are for atoms at rest. Vzz is the tensor's principal value of largest size. A coupling is the size of eQVzz/h, for the isotope's tabulated quadrupole moment Q (Stone, IAEA, INDC(NDS)-0833, 2021).", "The gradients are those of the magnetic state, whose order, uneven filling of the orbitals or slight distortion can give a site a gradient or an asymmetry that the structure's symmetry forbids. Where it makes a site's atoms differ, the largest is given. An NQR line leaves out the hyperfine field of that order, which would split it.", "The remaining notes are on the crystal's structure and ground state.", "r²SCAN puts the magnetic metals Cr, Fe and Co too low in energy beside many of their compounds, so one that has been made can seem unstable, most of all where that element is among its competing phases."], "caution": "Some of these results are doubtful; see the notes after them.", "values": {"sites": {"Co": {"Vzz_1e21_V_per_m2": -0.44, "asymmetry": 0.47, "isotope": "59Co", "quadrupole_coupling_size_MHz": 4.47, "highest_NQR_line_MHz": 0.936}, "B": {"Vzz_1e21_V_per_m2": 0.18, "asymmetry": 0.98, "isotope": "11B", "quadrupole_coupling_size_MHz": 0.172, "highest_NQR_line_MHz": 0.099}}}, "structure": {"cell": {"a": 2.843, "b": 7.128, "c": 3.014}, "sites": [["Co", "4c", 0, 0.1387, 0.25], ["B", "4c", 0, 0.4269, 0.25]], "relaxed_in": "r²SCAN", "starting_structure": "a calculated one from the Alexandria database"}, "ground_state": {"method": "r²SCAN", "program": "dft", "energy_above_hull_meV_per_atom": 20, "magnetic_order": "antiferromagnetic", "kind_of_order_is_decided_in_this_method": false}, "notes_on_the_results": {"notes": ["By Löwdin's projections, B's p orbital along the axis of Vzz holds 0.86 electrons, and the two across it 0.93 each on average. These counts move charge from anions to cations, so they compare only between sites with like neighbours, and to about 0.03 electron. In our tests an imbalance of under 0.2 electron followed the gradient poorly.", "At Co, a coarser mesh of k-points may change the gradient by up to a quarter, or by 0.04 × 10²¹ V/m² where it is small.", "Where the asymmetry is near 1, Vzz's sign and axis say little.", "The remaining notes are on the crystal's structure and ground state.", "The crystal lies 20 meV per atom above another structure of this formula, a measured one (COD 9008945) in space group Pnma.", "The magnetic order is undecided, since the lowest states are too close to rank with confidence. DFT often gives a metal weak moments that the real one lacks, so this one's may not be real."]}, "run_times": {"this_property": ["r²SCAN single point with electric field gradients, 2 runs (8 atoms, spin-polarised): 48 s (3,024 k-points) and 2.4 min (6,384 k-points) on 16 vCPUs (AMD EPYC).", "r²SCAN single point (8 atoms, 3,648 k-points, spin-polarised): 92 s on 16 vCPUs (AMD EPYC).", "Together these used 75 vCPU-minutes."]}}